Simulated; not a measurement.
{"formula": "BiIn2SbTe4", "space_group": "P2/m", "property": "optical response and colour of a metal", "method": {"name": "r²SCAN+rVV10", "program": "dft", "known_error": "In our tests on 21 metals, its reflectance near 633 nm missed the measured one by 4 percentage points in the median, but by 19 to 28 in copper, TiN and AuAl₂, and in an earlier test by 38 in VN."}, "notes": ["The spectrum is that of independent particles, without local fields or spin–orbit coupling. The free electrons' damping isn't calculated, but taken as 0.1 eV. The transitions between bands are smeared by 0.1 eV, and their lifetimes, which would smooth peaks and dips, are left out.", "A reflectance is a flat surface's at normal incidence, and the colour is that of its mirror reflection in daylight. They and ε are means over polarisations. The film is free-standing and has that mean ε, and the sunlight is AM1.5G. The sphere is far smaller than the wavelength, and a value for a range is a mean over photon energy. The dip is the lowest clear local minimum from 390 to 750 nm, and its place is only rough."], "caution": "Some of these results are doubtful; see the notes after them.", "structure": {"cell": {"a": 7.767, "b": 4.486, "c": 7.802, "beta": 109.41}, "sites": [["Bi", "1a", 0, 0, 0], ["In", "1f", 0, 0.5, 0.5], ["In", "1g", 0.5, 0, 0.5], ["Sb", "1e", 0.5, 0.5, 0], ["Te", "2m", 0.2565, 0, 0.7588], ["Te", "2n", 0.252, 0.5, 0.2438]], "relaxed_in": "r²SCAN+rVV10", "starting_structure": "a calculated one from the Alexandria database"}, "values": {"unscreened_plasma_energy_of_free_electrons_eV": null, "polarisation_of_plasmon_and_onset": "none, as they are those of the mean ε", "lowest_plasmon_eV": null, "interband_onset_eV": null, "reflectance_percent": {"450 nm": 74, "550 nm": 63, "633 nm": 70, "650 nm": 71}, "permittivity_at_633_nm": {"ε1": -14, "ε2": 23}, "dip_in_reflectance": {"wavelength_nm": 570, "reflectance_percent": 62}, "interband_ε2": {"0.5 eV": 53, "0.75 eV": 90, "1 eV": 84, "1.25 eV": 83, "1.5 eV": 64, "2 eV": 22, "3 eV": 12, "5 eV": 2.2}, "plasmonic_quality_−ε1/ε2_at_633_nm": 0.62, "colour_CIELAB": {"L*": 85, "a*": 4, "b*": -7, "C*": 8}, "sunlight_absorbed_by_an_opaque_piece_percent": 28, "daylight_through_a_10_nm_film_percent": 16, "width_of_hyperbolic_range_eV": 0.0, "absorption_of_a_small_sphere_in_water_um2_per_um3": {"400 to 700 nm": 9.5, "700 to 1350 nm": 2.0}, "mean_interband_ε2_from_800_to_2500_nm": 79}, "ground_state": {"method": "r²SCAN+rVV10", "program": "dft", "energy_above_hull_meV_per_atom": 84, "magnetic_order": "none"}, "notes_on_the_results": {"notes": ["In this method it is a semimetal, whose few free carriers depend on how the Fermi level is smeared. Their plasma energy comes out about 1.1 eV (1.2 along b, 1.2 at 4° from a and 1.0 nearly perpendicular to the ab plane), which is too rough to count as a value, and the plasmon gets none either.", "Up to 8 eV, the mean ε₂ of the transitions between bands has local peaks of 94 at 0.8 eV and 4.7 at 6.8 eV. It is already over 1 at 0.3 eV, the lowest energy that is looked at, so no onset is given.", "At 633 nm, depending on the polarisation, the reflectance runs from 69 to 71%, a contrast of 2 points.", "Between 0.5 and 5 eV, a small sphere of it in water absorbs with its most prominent peak at 4.68 eV, where its cross-section for each volume is 227 μm² per μm³ and ε is −3.4 + 2.1i. The sphere's plasmon needs ε₁ near −3.5 and a small ε₂.", "From 6.49 eV to 6.60 eV, ε₁ is negative for one polarisation and positive for another, and that is the widest of several such stretches. But to count as hyperbolic it has to be larger in size than ε₂ in both, and no such range is 0.05 eV wide. Within that stretch it comes nearest at 6.53 eV, where ε is −0.26 + 5.1i perpendicular to the ab plane and 0.22 + 4.2i along a.", "The remaining notes are on the crystal's structure and ground state.", "The ground state's bands, in r²SCAN+rVV10, touch or overlap only slightly, and that functional can close a real gap.", "Spin–orbit coupling takes the ground state's density of states at the Fermi level from 0.04 to 0.09 per eV per atom."]}, "run_times": {"this_property": ["r²SCAN+rVV10 single point with independent-particle optics (8 atoms, 240 k-points, 69 empty bands): 18 min on 16 vCPUs (AMD EPYC)."]}}